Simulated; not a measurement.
{"formula": "LaRh2IrGa4", "space_group": "R-3m", "property": "relaxed structure and formation energy", "method": {"name": "r²SCAN", "program": "dft", "known_error": "On alloys and other crystals with few anions or none in our tests, it missed measured formation enthalpies by 0.05 eV per atom and volumes by 1.5% on average. Its competing phases and elements may have used any of our builds. Put on one zero, their energies agreed within 0.13 meV per atom in nine of ten, but about one magnetic run in fifty ended in another state."}, "notes": ["A learned potential took the relaxation's first steps, and DFT finished it. No distortion of lower symmetry was looked for, except any that an order of spins or orbitals brings, so the crystal may be unstable against one.", "The values with spin–orbit coupling rest on a further run, with no atom moved. All the others leave it out.", "The hull is built from a list of measured and predicted phases of these elements, in the same method. Most of those were relaxed by a learned potential and then loosely by DFT, which in a few left the potential's cell as it was.", "In our tests the cohesive energies of 22 transition metals missed by 0.4 eV per atom on average, and a compound carries its elements' errors in proportion.", "The states at the Fermi level are averaged over about 0.1 eV.", "A label such as Ga1 counts that element's sites, in the structure's order.", "The formation energy is relative to double hcp La, fcc Rh, fcc Ir and α-Ga.", "Our list of phases has no other structure of this formula, so none was compared."], "values": {"formation_energy_eV_per_atom": -0.703, "energy_above_hull_meV_per_atom": 96, "cohesive_energy_eV_per_atom": 4.86, "band_gap_eV": 0.0, "states_at_fermi_level_per_eV_per_atom": 0.3, "unenhanced_sommerfeld_coefficient_mJ_per_K2_per_mol_of_atoms": 0.71, "density_g_per_cm3": 9.73, "volume_Å3_per_atom": 17.41, "magnetic_order": "none", "formation_energy_with_spin_orbit_eV_per_atom": -0.696, "band_gap_with_spin_orbit_eV": 0.0, "states_at_fermi_level_with_spin_orbit_per_eV_per_atom": 0.29, "dimensions_of_bonding": 3, "is_polar": false, "nearest_neighbours_Å": {"Ir–Ga": 2.56, "Rh–Ga": 2.57, "La–Ga": 3.12}, "neighbours": {"La": "6 Ga at 3.12 Å", "Rh": "7 Ga (6 at 2.57 and 1 at 2.66 Å) and 3 Ir at 2.99 Å", "Ir": "8 Ga (2 at 2.56 and 6 at 2.61 Å) and 6 Rh at 2.99 Å", "Ga1": "4 Rh (3 at 2.57 and 1 at 2.66 Å), 3 Ir at 2.61 Å and 3 Ga at 2.94 Å", "Ga2": "1 Ir at 2.56 Å, 3 Rh at 2.57 Å, 3 Ga at 2.94 Å and 3 La at 3.12 Å"}, "shortest_distances_of_other_pairs_Å": {"La–Rh": 3.69}, "lowest_mixture_of_other_formulas": [{"formula": "La2Ir3Ga5", "space_group": "Ibam", "share_of_atoms": 0.417, "formation_energy_eV_per_atom": -0.831, "structure_is_from": "Alexandria"}, {"formula": "RhGa", "space_group": "Pm-3m", "share_of_atoms": 0.375, "formation_energy_eV_per_atom": -0.727, "structure_is_from": "the Materials Project"}, {"formula": "La2Rh3Ga5", "space_group": "Ibam", "share_of_atoms": 0.208, "formation_energy_eV_per_atom": -0.862, "structure_is_from": "Alexandria"}], "energy_above_that_mixture_meV_per_atom": 96}, "structure": {"cell": {"a": 4.222, "c": 27.056}, "sites": [["La", "3a", 0, 0, 0], ["Rh", "6c", 0, 0, 0.2308], ["Ir", "3b", 0, 0, 0.5], ["Ga", "6c", 0, 0, 0.1325], ["Ga", "6c", 0, 0, 0.4053]], "relaxed_in": "r²SCAN", "before_relaxation": {"source": "a calculated one from the Alexandria database", "space_group": "R-3m", "cell": {"a": 4.269, "c": 26.962}, "sites": [["La", "3a", 0, 0, 0], ["Rh", "6c", 0, 0, 0.2319], ["Ir", "3b", 0, 0, 0.5], ["Ga", "6c", 0, 0, 0.1321], ["Ga", "6c", 0, 0, 0.4037]]}}, "notes_on_the_results": {"notes": ["No lower state came from starting with parallel or opposed spins."]}, "run_times": {"relaxation_and_ground_state": ["The learned potential PET-MAD, first guess at the structure, which DFT may not use (8 atoms): 10 s on 4 vCPUs (Intel Xeon).", "r²SCAN single point, 8 runs (8 atoms): from 11 s (338 k-points, light settings) to 30 s (338 k-points, spin-polarised, light settings) on 4 vCPUs (Intel Xeon), summing to 2.5 min.", "r²SCAN single point, 4 runs (16 atoms, spin-polarised, light settings): from 12 s (169 k-points) to 42 s (196 k-points) on 16 vCPUs (Intel Xeon), summing to 1.7 min.", "r²SCAN relaxation (8 atoms, 338 k-points, 5 steps): 10 s on 16 vCPUs (Intel Xeon).", "r²SCAN single point with band energies (8 atoms, 392 k-points, bands at 180 k-points): 15 s on 16 vCPUs (Intel Xeon).", "r²SCAN single point with density of states (8 atoms, 196 k-points, 1,568-point k-mesh for the density of states): 31 s on 4 vCPUs (Intel Xeon).", "r²SCAN+SOC single point with density of states (8 atoms, 196 k-points, 1,568-point k-mesh for the density of states): 30 s on 16 vCPUs (Intel Xeon).", "Together these used 55 vCPU-minutes."]}}